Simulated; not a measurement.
{"formula": "YCuGa4", "space_group": "Cmcm", "property": "relaxed structure and formation energy", "method": {"name": "r²SCAN", "program": "dft", "known_error": "On alloys and other crystals with few anions or none in our tests, it missed measured formation enthalpies by 0.05 eV per atom and volumes by 1.5% on average. Its competing phases and elements may have used any of our builds. Put on one zero, their energies agreed within 0.13 meV per atom in nine of ten, but about one magnetic run in fifty ended in another state."}, "notes": ["A learned potential took the relaxation's first steps, and DFT finished it. No distortion of lower symmetry was looked for, except any that an order of spins or orbitals brings, so the crystal may be unstable against one.", "The hull is built from a list of measured and predicted phases of these elements, in the same method. Most of those were relaxed by a learned potential and then loosely by DFT, which in a few left the potential's cell as it was.", "In our tests the cohesive energies of 22 transition metals missed by 0.4 eV per atom on average, and a compound carries its elements' errors in proportion.", "The states at the Fermi level are averaged over about 0.1 eV.", "A label such as Ga1 counts that element's sites, in the structure's order.", "The formation energy is relative to hcp Y (ferromagnetic in r²SCAN, unlike the real metal; the moments lower that metal by about 40 meV per Y atom), fcc Cu and α-Ga.", "Our list of phases has no other structure of this formula, so none was compared."], "values": {"formation_energy_eV_per_atom": -0.412, "energy_above_hull_meV_per_atom": 40, "cohesive_energy_eV_per_atom": 3.64, "band_gap_eV": 0.0, "states_at_fermi_level_per_eV_per_atom": 0.31, "unenhanced_sommerfeld_coefficient_mJ_per_K2_per_mol_of_atoms": 0.72, "density_g_per_cm3": 6.86, "volume_Å3_per_atom": 17.41, "magnetic_order": "none", "dimensions_of_bonding": 3, "is_polar": false, "nearest_neighbours_Å": {"Cu–Ga": 2.41, "Ga–Ga": 2.62, "Y–Ga": 2.89}, "neighbours": {"Y": "13 Ga at 2.89 to 3.44 Å and 2 Cu at 3.19 Å", "Cu": "7 Ga (1 at 2.41, 2 at 2.44 and 4 at 2.52 Å) and 2 Y at 3.19 Å", "Ga1": "8 Ga (2 at 2.84, 4 at 2.86 and 2 at 3.31 Å) and 4 Y at 3.15 Å [cuboctahedron]", "Ga2": "1 Cu at 2.41 Å, 8 Ga (4 at 2.86 and 4 at 2.95 Å) and 3 Y (1 at 2.89 and 2 at 3.37 Å) [distorted cuboctahedron]", "Ga3": "3 Cu (1 at 2.44 and 2 at 2.52 Å), 6 Ga at 2.62 to 3.01 Å and 3 Y (2 at 3.05 and 1 at 3.44 Å)"}, "shortest_distances_of_other_pairs_Å": {"Cu–Cu": 3.94}, "lowest_mixture_of_other_formulas": [{"formula": "YCuGa3", "space_group": "I4mm", "share_of_atoms": 0.667, "formation_energy_eV_per_atom": -0.542, "structure_is_by_analogy": true}, {"formula": "YGa6", "space_group": "P4/nbm", "share_of_atoms": 0.233, "formation_energy_eV_per_atom": -0.345, "structure_is_from": "the Materials Project"}, {"formula": "CuGa2", "space_group": "Fm-3m", "share_of_atoms": 0.1, "formation_energy_eV_per_atom": -0.099, "structure_is_by_analogy": true}], "energy_above_that_mixture_meV_per_atom": 40}, "structure": {"cell": {"a": 4.064, "b": 15.517, "c": 6.625}, "sites": [["Y", "4c", 0, 0.387, 0.25], ["Cu", "4c", 0, 0.7284, 0.25], ["Ga", "4a", 0, 0, 0], ["Ga", "4c", 0, 0.5732, 0.25], ["Ga", "8f", 0, 0.1818, 0.0525]], "relaxed_in": "r²SCAN", "before_relaxation": {"source": "a calculated one from the Alexandria database", "space_group": "P2_1/m", "cell": {"a": 4.109, "b": 6.758, "c": 8.042, "beta": 104.17}, "sites": [["Y", "2e", 0.3788, 0.25, 0.7649], ["Cu", "2e", 0.7263, 0.25, 0.4502], ["Ga", "2a", 0, 0, 0], ["Ga", "2e", 0.5675, 0.25, 0.1381], ["Ga", "4f", 0.1839, 0.0502, 0.3634]]}}, "notes_on_the_results": {"notes": ["The crystal's relaxation began in space group P2_1/m with 12 atoms in the primitive cell, and ended within 0.03 Å of the higher symmetry of space group Cmcm.", "The CuGa₂ in the mixture lies 21 meV per atom below a measured form, which is in space group P4/mmm (COD 1524302).", "The relaxed crystal is itself among the listed phases, one from Alexandria.", "No lower state came from starting with parallel spins."]}, "run_times": {"relaxation_and_ground_state": ["The learned potential PET-MAD, first guess at the structure, which DFT may not use (12 atoms): 16 s on 4 vCPUs (AMD EPYC).", "r²SCAN single point, 4 runs (12 atoms): from 13 s (162 k-points, spin-polarised, light settings) to 20 s (54 k-points, spin-polarised) on 4 vCPUs, summing to 66 s.", "r²SCAN relaxation, 2 runs (12 atoms): 55 s (192 k-points, 7 steps) and 1.9 min (400 k-points, 5 steps) on 4 vCPUs (Intel Xeon).", "r²SCAN single point with band energies (12 atoms, 224 k-points, bands at 333 k-points): 47 s on 4 vCPUs (Intel Xeon 6975P-C).", "Together these used 20 vCPU-minutes."]}}